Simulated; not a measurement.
{"formula": "Na2Mg2FeH8", "space_group": "Pbam", "property": "Seebeck coefficient against doping and temperature", "of": {"carriers": "holes"}, "method": {"name": "Boltzmann equation at a constant relaxation time, on r²SCAN's bands with spin–orbit coupling", "program": "The DFT code and BoltzTraP2 26.3.1", "known_error": "In our only tests with gaps over 1 eV in r²SCAN, on three oxides and TiCoSb, whose gaps reach 2.2 eV, it fell short of all 14 measured coefficients, typically by a third. Our checks add no k-points between the lines that a note describes, so a value can occasionally be off by several times what they show, above all where many bands cross near an edge, as in a supercell."}, "notes": ["Each mass is that of one parabolic band with as many holes and the same conductivity or Seebeck coefficient.", "The values without an axis are for grains of all orientations side by side.", "While one sign of carrier conducts, the coefficient depends on how the relaxation time changes with energy, and not on its length. The second set of values has scattering in proportion to the density of states, which in doped crystals missed measurements by more, nearly always falling short, and sometimes had the wrong sign.", "Doping only moves the Fermi level in the static crystal's bands, which is crude at 10²¹ per cm³. Phonon drag and polarons are left out, and whether the crystal can be so doped or so heated isn't calculated.", "The remaining notes are on the crystal's structure and ground state.", "The gap in r²SCAN is typically 20 to 30% too narrow, by our tests."], "caution": "Some of these results are doubtful; see the notes after them.", "structure": {"cell": {"a": 5.243, "b": 10.894, "c": 4.435}, "sites": [["Na", "4g", 0.0007, 0.3598, 0], ["Mg", "4h", 0.0371, 0.129, 0.5], ["Fe", "2a", 0, 0, 0], ["H", "4g", 0.0336, 0.1454, 0], ["H", "4h", 0.1449, 0.7191, 0.5], ["H", "8i", 0.216, 0.9882, 0.2436]], "relaxed_in": "r²SCAN", "starting_structure": "a calculated one from the Materials Cloud three-dimensional crystals database, as copied in the data set Massive Atomic Diversity"}, "values": {"net_doping_per_cm3": [1e+18, 1e+19, 1e+20, 1e+21], "seebeck_coefficient_microvolt_per_K": {"300 K": [767, 569, 371, 178], "600 K": [850, 652, 454, 258], "900 K": [906, 707, 509, 313]}, "seebeck_coefficient_with_scattering_by_density_of_states_microvolt_per_K": {"300 K": [715, 516, 318, 124], "600 K": [843, 644, 447, 259], "900 K": [934, 736, 538, 346]}, "seebeck_coefficient_by_axis_microvolt_per_K": {"a": {"300 K": [792, 594, 396, 200], "600 K": [852, 654, 455, 257], "900 K": [891, 692, 494, 296]}, "b": {"300 K": [751, 552, 354, null], "600 K": [null, null, null, null], "900 K": [null, null, null, null]}, "c": {"300 K": [769, 570, 373, 182], "600 K": [892, 693, 495, 304], "900 K": [954, 756, 557, 362]}}, "conductivity_over_relaxation_time_1e18_per_ohm_m_s": {"300 K": [0.002, 0.02, 0.2, 1.7], "600 K": [0.001, 0.01, 0.1, 0.97], "900 K": [0.00083, 0.0083, 0.083, 0.8]}, "conductivity_over_relaxation_time_by_axis_1e18_per_ohm_m_s": {"a": {"300 K": [0.0016, 0.016, 0.16, 1.5], "600 K": [0.00093, 0.0093, 0.092, 0.87], "900 K": [0.00071, 0.0071, 0.071, 0.69]}, "b": {"300 K": [0.0025, 0.025, 0.24, null], "600 K": [null, null, null, null], "900 K": [null, null, null, null]}, "c": {"300 K": [0.0019, 0.019, 0.19, 1.6], "600 K": [0.0012, 0.012, 0.12, 1.1], "900 K": [0.0012, 0.012, 0.12, 1.1]}}, "fermi_level_below_the_valence_band_top_eV": {"300 K": [-0.18, -0.12, -0.06, 0.01], "600 K": [-0.42, -0.3, -0.18, -0.06], "900 K": [-0.67, -0.49, -0.31, -0.13]}, "conductivity_mass_in_electron_masses": {"300 K": [14, 14, 14, 17], "600 K": [27, 27, 27, 29], "900 K": [34, 34, 34, 35]}, "seebeck_mass_in_electron_masses": {"300 K": [8.3, 8.3, 8.3, 7.9], "600 K": [7.9, 7.9, 7.9, 7.8], "900 K": [8.1, 8.1, 8.1, 8.1]}, "highest_power_factor_over_relaxation_time_1e10_W_per_m_K2_s": {"300 K": 5.4, "600 K": 6.5, "900 K": 7.9}, "doping_at_that_power_factor_per_cm3": {"300 K": 9e+20, "600 K": 1e+21, "900 K": 1e+21}, "seebeck_coefficient_at_that_power_factor_microvolt_per_K": {"300 K": 188, "600 K": 258, "900 K": 313}, "gap_of_these_bands_eV": 2.35}, "ground_state": {"method": "r²SCAN", "program": "dft", "energy_above_hull_meV_per_atom": 0, "magnetic_order": "none"}, "notes_on_the_results": {"notes": ["The holes are so heavy that they may hop rather than move in bands, which the calculation assumes.", "The bands have a gap of 2.35 eV, against a gap of 2.36 eV without spin–orbit coupling.", "Within 0.3 eV of their top, the valence bands have maxima at Γ (one valley), at the zone-boundary point k = (0, 0.5, 0) (one valley, 0.05 eV lower), at the zone-boundary point k = (0, 0, 0.5) (one valley, 0.05 eV lower), at the zone-boundary point k = (0.5, 0, 0.5) (one valley, 0.09 eV lower) and further off at other points. Here k is in the reciprocal axes of the conventional cell. Valleys with a barrier of under 15 meV between them count as one. Where two bands cross, the interpolation can make the crossing look like a valley.", "The sums count the calculated bands' states within 1.2 eV of the band edges, with BoltzTraP2's limit on the Fermi function's argument (fd._FD_XMAX) set to 60. For the second set, our script finds the mean squared velocity at each energy in bins of 0.005 meV, on up to eight randomly shifted k-meshes.", "BoltzTraP2 interpolated the bands from 379 k-points that symmetry leaves distinct, and misses further points near the edges by about 1 meV. The crystal's lattice planes lie up to 10.9 Å apart, so each k-point near a band edge was put on a line of 12 across the zone, at right angles to those planes. As a check, the sums were repeated with lines of half as many, and with a Fourier series that is smoother from one line to the next, each time with other random shifts. That changes the given tables of Seebeck coefficients and conductivities by 5% or less, with a coefficient's size taken as at least 86 μV/K and at most 500. Any that it changes by over 5%, or doesn't give, is null, as is an axis's coefficient wherever its conductivity is. So is any mass or power factor that rests on one, or itself changes by over 10%, or whose best doping isn't settled.", "The highest power factor is sought among the dopings of 10¹⁷ to 10²¹ per cm³ that give the coefficient the carriers' own sign, and leave the Fermi level within 0.5 eV of the gap. At 600 and 900 K it is still rising at one of those limits."]}, "run_times": {"this_property": ["r²SCAN+SOC single point with band energies, 3 runs (26 atoms, 48 k-points): from 20 s (bands at 52 k-points) to 35 s (bands at 114 k-points) on 16 vCPUs (Intel Xeon), summing to 78 s.", "r²SCAN+SOC single point with band energies (26 atoms, 48 k-points, bands at 215 k-points): 60 s on 16 vCPUs (Intel Xeon).", "BoltzTraP2, band interpolation and Boltzmann transport, 3 runs (26 atoms, 10 bands): from 12 s (379 irreducible k-points) to 15 s (247 irreducible k-points) on 4 vCPUs (AMD EPYC), summing to 42 s.", "BoltzTraP2, band interpolation and search for valleys (26 atoms, 10 bands, 170 irreducible k-points): 3 s on 4 vCPUs (AMD EPYC).", "Together these used 40 vCPU-minutes."]}}